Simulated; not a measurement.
{"formula": "HgCdTe2", "space_group": "Cm", "property": "surface energy and band edges", "of": {"face": "(1 0 -1)", "terminations": ["HgCdTe2, with HgCdTe2 at 1.32 Å beneath it as cut", "HgCdTe2, with HgCdTe2 at 1.32 Å beneath it as cut"]}, "method": {"name": "r²SCAN+rVV10 on a slab, with HSE06 for the band edges that are marked so", "program": "dft", "known_error": "In our tests on ten faces, ionisation energies were on average 0.4 eV off in HSE06 and 0.8 in r²SCAN, and up to 1.1 and 1.7 too low (MgO), and seven faces' affinities 0.3 and 0.4 eV off on average, and up to 0.9 and 1.2; the surface energy is untested."}, "notes": ["The cut breaks 2.9 Cd–Te (2.82 Å) and 2.9 Hg–Te (2.83 Å) bonds per nm², for the two new faces together.", "The slab's two sides end in the same planes, but their atoms may lie differently, so its energy and stress are their means, and any pair of numbers has one for each.", "The slab is bare and stoichiometric. A learned potential (PET-OMat) chose its cut and starting positions, from which r²SCAN+rVV10 relaxed it, with its middle held. A reconstruction may have been missed.", "The remaining notes are on the crystal's structure and ground state.", "The ground state's two gaps alone don't show whether spin–orbit coupling has inverted the bands.", "With spin–orbit coupling a gap in r²SCAN+rVV10 is usually too narrow, unless the bands are inverted, so it needn't be nearer the real one than the gap without."], "caution": "Some of these results are doubtful; see the notes after them.", "structure": {"cell": {"a": 17.09, "b": 4.605, "c": 7.965, "beta": 117.7}, "sites": [["Hg", "2a", 0, 0, 0], ["Hg", "2a", 0.25, 0, 0.5845], ["Cd", "2a", 0.4999, 0, 0.4989], ["Cd", "2a", 0.7499, 0, 0.0842], ["Te", "2a", 0.1871, 0, 0.1875], ["Te", "2a", 0.437, 0, 0.77], ["Te", "2a", 0.6866, 0, 0.688], ["Te", "2a", 0.9367, 0, 0.271]], "relaxed_in": "r²SCAN+rVV10", "starting_structure": "a calculated one from the Alexandria database", "slab": {"atoms": 40, "thickness_A": 19.9, "surface_cell": {"a": 4.61, "b": 15.13, "gamma": 90.0}}}, "values": {"mean_surface_energy_J_per_m2": 0.27, "ionisation_energy_eV": [5.26, 5.29], "electron_affinity_eV": [4.95, 4.97], "ionisation_energy_hse06_eV": [5.48, 5.5], "electron_affinity_hse06_eV": [4.76, 4.78], "mean_tensile_surface_stress_averaged_over_directions_N_per_m": 0.2, "outer_atoms_move_out_from_slab_middle_A": [{"Te": 0.24, "Cd": -0.73, "Hg": -0.68}, {"Cd": -0.69, "Hg": -0.72, "Te": 0.24}]}, "ground_state": {"method": "r²SCAN+rVV10", "program": "dft", "energy_above_hull_meV_per_atom": 9, "magnetic_order": "none"}, "notes_on_the_results": {"notes": ["The values leave out spin–orbit coupling, which takes the crystal's gap from 0.32 to 0.08 eV, and can move both band edges. If it inverts the bands, the real face may have states that cross the gap.", "The remaining notes are on the crystal's structure and ground state.", "Another structure of this formula, one from the Materials Project in space group R3m, lies 5 meV per atom below the crystal.", "In r²SCAN+rVV10, a gap as narrow as this crystal's is often half the real one, or less."]}, "run_times": {"this_property": ["The learned potential PET-OMat, first guess at the structure, which DFT may not use (8 atoms): 8 s on 4 vCPUs (AMD EPYC).", "The learned potential PET-OMat, screening and relaxations of candidate slabs, 3 runs (at most 128 atoms): from 31 s (1 face) to 2.7 min (14 faces) on 16 vCPUs, summing to 3.8 min.", "r²SCAN+rVV10 relaxation in a fixed cell, 6 runs (cell with vacuum): from 42 s (24 atoms, 10 k-points, 5 steps) to 2.5 min (64 atoms, 9 k-points, 4 steps) on 16 vCPUs (AMD EPYC), summing to 9.0 min.", "r²SCAN+rVV10 single point, 11 runs (cell with vacuum): from 17 s (24 atoms, 8 k-points) to 2.3 min (64 atoms, 9 k-points) on 16 vCPUs (AMD EPYC), summing to 11 min.", "r²SCAN+rVV10 single point, 3 runs (8 atoms): from 31 s (135 k-points) to 38 s (126 k-points) on 4 vCPUs (AMD EPYC), summing to 1.7 min.", "r²SCAN+rVV10 single point with band energies, 3 runs (cell with vacuum): from 2.1 min (40 atoms, 14 k-points, bands at 18 k-points) to 4.0 min (64 atoms, 9 k-points, bands at 14 k-points) on 16 vCPUs (AMD EPYC), summing to 9.9 min.", "r²SCAN+rVV10 single point with band energies, 2 runs (8 atoms, bands at 1 k-point): 15 s (72 k-points) and 20 s (80 k-points) on 4 vCPUs (AMD EPYC).", "HSE06 single point (8 atoms, 72 k-points): 30 s on 16 vCPUs (AMD EPYC).", "HSE06 single point, 3 runs (cell with vacuum): from 2.5 min (40 atoms, 4 k-points) to 6.1 min (40 atoms, 6 k-points) on 16 vCPUs (AMD EPYC), summing to 12 min.", "Together these used 12 vCPU-hours.", "These runs were for 3 cuts of its faces together."]}}